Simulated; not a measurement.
{"series": "surface segregation, as the strain changes (dopant: In; crystal: Si; face: (001)-2×1; cover: none)", "what_changes": "the strain", "about": "These values are gathered from the members' own records, and the series may have further members that aren't given here. A pair of members is compared in the methods that have both. The methods disagree on it if two put it in opposite orders, each by more than any stated margin, and it's otherwise too close to tell if one is within that margin. Signs are counted likewise. A percentage is null where the mean size is within the margin. Agreement between methods doesn't show that they're right.", "quantities": [{"quantity": "the segregation energy from a deep layer to the lowest site in the outermost layer of the atoms that it replaces, with any cover left in place, in eV", "methods_and_checks": ["Plane-wave PAW DFT on slabs in the DFT code, with no zero-point terms. The structures were relaxed with r²SCAN+rVV10, and any other method is a single point on those. This sort of step missed our check against measurements. Against 6 measured segregation enthalpies on Si(001) and Ge(001), r²SCAN+rVV10 was off by 0.29 eV on average (53% of their mean size), and too low in 4. On the same structures the error was 0.30 eV (53%) in HSE06-D3(BJ), 0.26 eV (47%) in rev-vdW-DF2, 0.28 eV (51%) in RPBE. Of 9 differences over 0.3 eV between those cases, r²SCAN+rVV10 had the right sign in 8, and was off by 0.39 eV (72%) on average. The references are all one laboratory's, from growth that may not have reached equilibrium, and no compound was checked. RPBE has no dispersion term, so can put a state that dispersion binds, as it does a large adsorbed molecule, far too high. The methods' agreement is therefore also counted without it. "], "members": [{"member": "strained by −3.0% in its plane", "note": "Its own record lists a doubt. The program warned of one of its states in HSE06-D3(BJ).", "r²SCAN+rVV10": -1.69, "HSE06-D3(BJ)": -1.75, "rev-vdW-DF2": -1.66, "RPBE": -1.72}, {"member": "strained by −1.5% in its plane", "note": "Its own record lists a doubt. The program warned of one of its states in HSE06-D3(BJ).", "r²SCAN+rVV10": -1.64, "HSE06-D3(BJ)": -1.68, "rev-vdW-DF2": -1.59, "RPBE": -1.65}, {"member": "none", "note": "Its own record lists a doubt.", "r²SCAN+rVV10": -1.74, "HSE06-D3(BJ)": -1.8, "rev-vdW-DF2": -1.55, "RPBE": -1.61}, {"member": "strained by +1.5% in its plane", "note": "Its own record lists a doubt. In one of its states a bare dimer is flat, and the methods disagree on what that costs. The program warned of one of its states in HSE06-D3(BJ).", "r²SCAN+rVV10": -1.71, "HSE06-D3(BJ)": -1.75, "rev-vdW-DF2": -1.54, "RPBE": -1.63}, {"member": "strained by +3.0% in its plane", "note": "Its own record lists a doubt. In one of its states a bare dimer is flat, and the methods disagree on what that costs. Its deep reference's carrier is trapped far from the dopant, so the value depends on that depth. The program warned of one of its states in HSE06-D3(BJ).", "r²SCAN+rVV10": -1.63, "HSE06-D3(BJ)": -1.74, "rev-vdW-DF2": -1.59, "RPBE": -1.7}], "agreement": {"margin": 0.03, "all methods but RPBE": {"on_each_member's_sign": {"agree": 5, "disagree": 0}, "on_each_pair's_order": {"agree": 1, "disagree": 5, "too_close_to_tell": 4}}, "all methods": {"on_each_member's_sign": {"agree": 5, "disagree": 0}, "on_each_pair's_order": {"agree": 1, "disagree": 5, "too_close_to_tell": 4}}, "HSE06-D3(BJ) against r²SCAN+rVV10": {"on_each_member's_sign": {"agree": 5, "disagree": 0}, "on_each_pair's_order": {"agree": 5, "disagree": 0, "too_close_to_tell": 5}, "mean_difference": -0.062, "mean_absolute_difference_as_percent_of_the_mean_size": 3.7, "mean_absolute_difference_in_changes_between_members_as_percent_of_their_mean_size": 55.2}, "rev-vdW-DF2 against r²SCAN+rVV10": {"on_each_member's_sign": {"agree": 5, "disagree": 0}, "on_each_pair's_order": {"agree": 2, "disagree": 5, "too_close_to_tell": 3}, "mean_difference": 0.096, "mean_absolute_difference_as_percent_of_the_mean_size": 5.7, "mean_absolute_difference_in_changes_between_members_as_percent_of_their_mean_size": 155.2}, "RPBE against r²SCAN+rVV10": {"on_each_member's_sign": {"agree": 5, "disagree": 0}, "on_each_pair's_order": {"agree": 1, "disagree": 4, "too_close_to_tell": 5}, "mean_difference": 0.02, "mean_absolute_difference_as_percent_of_the_mean_size": 3.8, "mean_absolute_difference_in_changes_between_members_as_percent_of_their_mean_size": 175.9}}}, {"quantity": "the segregation energy from a deep layer to the lowest site in the second outermost layer of the atoms that it replaces, with any cover left in place, in eV", "methods_and_checks": ["Plane-wave PAW DFT on slabs in the DFT code, with no zero-point terms. The structures were relaxed with r²SCAN+rVV10, and any other method is a single point on those. This sort of step missed our check against measurements. Against 6 measured segregation enthalpies on Si(001) and Ge(001), r²SCAN+rVV10 was off by 0.29 eV on average (53% of their mean size), and too low in 4. On the same structures the error was 0.30 eV (53%) in HSE06-D3(BJ), 0.26 eV (47%) in rev-vdW-DF2, 0.28 eV (51%) in RPBE. Of 9 differences over 0.3 eV between those cases, r²SCAN+rVV10 had the right sign in 8, and was off by 0.39 eV (72%) on average. The references are all one laboratory's, from growth that may not have reached equilibrium, and no compound was checked. RPBE has no dispersion term, so can put a state that dispersion binds, as it does a large adsorbed molecule, far too high. The methods' agreement is therefore also counted without it. "], "members": [{"member": "strained by −3.0% in its plane", "note": "Its own record lists a doubt. The program warned of one of its states in HSE06-D3(BJ).", "r²SCAN+rVV10": -0.89, "HSE06-D3(BJ)": -0.96, "rev-vdW-DF2": -0.78, "RPBE": -0.76}, {"member": "strained by −1.5% in its plane", "note": "Its own record lists a doubt. The program warned of one of its states in HSE06-D3(BJ).", "r²SCAN+rVV10": -0.97, "HSE06-D3(BJ)": -1.04, "rev-vdW-DF2": -0.84, "RPBE": -0.84}, {"member": "none", "note": "Its own record lists a doubt.", "r²SCAN+rVV10": -1.02, "HSE06-D3(BJ)": -1.05, "rev-vdW-DF2": -0.9, "RPBE": -0.94}, {"member": "strained by +1.5% in its plane", "note": "Its own record lists a doubt. In one of its states a bare dimer is flat, and the methods disagree on what that costs. The program warned of one of its states in HSE06-D3(BJ).", "r²SCAN+rVV10": -0.99, "HSE06-D3(BJ)": -1.01, "rev-vdW-DF2": -0.89, "RPBE": -0.96}, {"member": "strained by +3.0% in its plane", "note": "Its own record lists a doubt. In one of its states a bare dimer is flat, and the methods disagree on what that costs. Its deep reference's carrier is trapped far from the dopant, so the value depends on that depth. The program warned of one of its states in HSE06-D3(BJ) and rev-vdW-DF2.", "r²SCAN+rVV10": -0.91, "HSE06-D3(BJ)": -0.97, "rev-vdW-DF2": -0.82, "RPBE": -0.9}], "agreement": {"margin": 0.03, "all methods but RPBE": {"on_each_member's_sign": {"agree": 5, "disagree": 0}, "on_each_pair's_order": {"agree": 5, "disagree": 0, "too_close_to_tell": 5}}, "all methods": {"on_each_member's_sign": {"agree": 5, "disagree": 0}, "on_each_pair's_order": {"agree": 5, "disagree": 1, "too_close_to_tell": 4}}, "HSE06-D3(BJ) against r²SCAN+rVV10": {"on_each_member's_sign": {"agree": 5, "disagree": 0}, "on_each_pair's_order": {"agree": 6, "disagree": 0, "too_close_to_tell": 4}, "mean_difference": -0.05, "mean_absolute_difference_as_percent_of_the_mean_size": 5.2, "mean_absolute_difference_in_changes_between_members_as_percent_of_their_mean_size": 41.2}, "rev-vdW-DF2 against r²SCAN+rVV10": {"on_each_member's_sign": {"agree": 5, "disagree": 0}, "on_each_pair's_order": {"agree": 6, "disagree": 0, "too_close_to_tell": 4}, "mean_difference": 0.11, "mean_absolute_difference_as_percent_of_the_mean_size": 11.5, "mean_absolute_difference_in_changes_between_members_as_percent_of_their_mean_size": 29.4}, "RPBE against r²SCAN+rVV10": {"on_each_member's_sign": {"agree": 5, "disagree": 0}, "on_each_pair's_order": {"agree": 6, "disagree": 1, "too_close_to_tell": 3}, "mean_difference": 0.076, "mean_absolute_difference_as_percent_of_the_mean_size": 7.9, "mean_absolute_difference_in_changes_between_members_as_percent_of_their_mean_size": 100.0}}}]}